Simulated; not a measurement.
{"title": "Diffusion of O through Ti₂AlC, as an interstitial", "series": ["Light impurities in Ti₂AlC, between the sites", "O in conducting carbides, between the sites"], "method": "Plane-wave PAW DFT in VASP 6.6.1, in a neutral periodic cell of the ideal crystal, of fixed size, with no spin–orbit coupling. The supercells have no spin, though PBEsol tested the guest's main structures for a moment. The learned potentials PET-OMat-S 1.0 and PET-MAD-S 1.6 proposed structures and shaped the optimiser's steps, and give none of the values. r²SCAN relaxed them with quicker settings: a coarse 2×2×2 k-mesh, a smearing of 0.2 eV, a cutoff of 400 eV, and softer PAW datasets, some with fewer semicore shells. Those also gave the guest's force constants, by central differences with the host held still. Its final energies are single points at 500 eV, with the recommended or harder datasets, on a 5×5×4 mesh in the coarse mesh's density (Harris's energy), extrapolated from a smearing of 0.1 eV to none. For those each structure was given any symmetry that it had within 0.1 Å, and stretched to those datasets' lattice, which was relaxed at 800 eV. r²SCAN+rVV10, PBEsol and RPBE gave single points at those structures on the coarse mesh, stretched to each one's own lattice (for r²SCAN+rVV10 only to first order, by the pressure), and take r²SCAN's correction for the mesh and its force constants. Each relaxed its own gases and elements.", "search": "Between them the potentials found 26 forms and tried 140 paths. r²SCAN's runs on those that could matter numbered 41 for single points, 1 for relaxations and 3 for searches for saddles. Each new saddle that converged was followed down to its ends. Twenty random cases were searched again, harder and from another seed but with the same potentials. They gave no path that was over 0.02 eV (1%) lower. The guest may push out a host atom that stays near, but the crystal has no other defect. In a real film, grain boundaries are often much faster than the lattice.", "definitions": "A migration barrier is the highest saddle of the lowest path found on which the guest can travel without end in those directions, over its lowest form. Directions are on the conventional cell's three axes. The diffusivity is a lone interstitial's, from harmonic transition-state theory for each hop found, summed over the crystal's network of them. It counts only the guest's own vibrations, and leaves out the host's, tunnelling, recrossing, expansion, melting and changes of phase. The theory fails where a barrier is under a few kT, and an error of 0.1 eV is 0.75 decades at 400 °C. The activation energy and D₀ are those of the tangent to ln D against 1/kT. The permeability is the interstitials' steady flux times a film's thickness, with 1 bar of each named gas on one side and no guest on the other. It assumes a dilute solution, surfaces in equilibrium with the gases, and that no compound of the guest forms, so under a reactive gas it's only a coefficient, to be scaled down to the guest's real activity. A relaxation volume is the defect's swelling of the crystal at a fixed shape: the rise in the cell's pressure times its volume, over the bulk modulus for an even scaling of the perfect crystal. A free crystal's can differ much where the crystal is anisotropic or its atoms shift under pressure, and a small one even in sign. The strain energy is roughly what the even swelling would release, and hasn't been taken off.", "known_errors": "The main method was set against measurements of B, C, N or O in compounds: 1 of its activation energies was off by 8% (0.17 eV too high). That had too few cases for a verdict. Any other quantity here is unchecked. In tests, a still finer mesh moved barriers by up to 0.04 eV (3%) in eight cases, harder datasets at 600 eV by up to 0.01 eV (1%) in six, and a self-consistent density by as much in five. The fine mesh's own correction can be 0.2 eV (about 10%), so the path that the coarse one chose may not be quite the lowest. The cell's size wasn't tested. Relaxation volumes come from the coarse mesh, and were up to 12% off for five interstitials, and probably about 20% for copper's vacancy, though one doubtful test gave 50%. A hop that seemed to lie well under the highest had only one single point, which can miss its top.", "host": {"name": "Ti₂AlC", "structure": "layered MAX phase", "space_group": "P6_3/mmc (194)", "r²SCAN lattice constants, Å": [3.057, 3.057, 13.713], "r²SCAN bulk modulus, under a uniform stretch with no relaxation, GPa": 170, "supercell": "128 sites, about 12 Å or more from their images", "formation energy, eV per atom": {"r²SCAN": -0.82, "r²SCAN+rVV10": -0.82, "PBEsol": -0.76, "RPBE": -0.73}, "r²SCAN mean Bader charges, e": {"Ti": 1.42, "Al": -0.82, "C": -2.02}}, "traps": "In r²SCAN, the Al vacancy binds this guest by 0.55 eV. In r²SCAN, the C vacancy binds this guest by 2.97 eV. In r²SCAN, the Ti vacancy binds this guest by 0.68 eV. That vacancy isn't a plain one: when alone a host atom takes another element's site, and with the guest a host atom takes another element's site. Such traps lower the effective diffusivity, but not the steady permeation by interstitials.", "values": {"migration barrier within the (0 0 1) plane, eV": {"static": {"r²SCAN": 1.43, "r²SCAN+rVV10": 1.45, "PBEsol": 1.27, "RPBE": 1.22}, "with zero-point energies": {"r²SCAN": 1.42, "r²SCAN+rVV10": 1.44, "PBEsol": 1.25, "RPBE": 1.21}}, "migration barrier in all three dimensions, eV": {"static": {"r²SCAN": 4.5, "r²SCAN+rVV10": 4.58, "PBEsol": 4.43, "RPBE": 4.11}, "with zero-point energies": {"r²SCAN": 4.51, "r²SCAN+rVV10": 4.59, "PBEsol": 4.44, "RPBE": 4.12}}, "agreement": "r²SCAN, r²SCAN+rVV10, PBEsol and RPBE put the lowest static barrier from 1.22 to 1.45 eV, a spread of 16% of r²SCAN's value.", "diffusivity in the fastest direction": {"direction, in r²SCAN at 400 °C": "within the (0 0 1) plane", "log₁₀ D, with D in m²/s": {"100 °C": {"r²SCAN": -25.3, "r²SCAN+rVV10": -25.6, "PBEsol": -23.2, "RPBE": -22.6}, "400 °C": {"r²SCAN": -16.6, "r²SCAN+rVV10": -16.8, "PBEsol": -15.5, "RPBE": -15.1}, "800 °C": {"r²SCAN": -12.6, "r²SCAN+rVV10": -12.7, "PBEsol": -11.9, "RPBE": -11.6}}, "activation energy at 400 °C, eV": {"r²SCAN": 1.45, "r²SCAN+rVV10": 1.47, "PBEsol": 1.28, "RPBE": 1.24}, "log₁₀ D₀ at 400 °C, with D₀ in m²/s": {"r²SCAN": -5.8, "r²SCAN+rVV10": -5.8, "PBEsol": -5.9, "RPBE": -5.8}}, "diffusivity in the slowest direction": {"direction, in r²SCAN at 400 °C": "along [0 0 1]", "log₁₀ D, with D in m²/s": {"100 °C": {"r²SCAN": -66.6, "r²SCAN+rVV10": -67.6, "PBEsol": -65.6, "RPBE": -61.3}, "400 °C": {"r²SCAN": -39.4, "r²SCAN+rVV10": -40.0, "PBEsol": -38.9, "RPBE": -36.5}, "800 °C": {"r²SCAN": -26.9, "r²SCAN+rVV10": -27.2, "PBEsol": -26.5, "RPBE": -25.1}}, "activation energy at 400 °C, eV": {"r²SCAN": 4.5, "r²SCAN+rVV10": 4.58, "PBEsol": 4.43, "RPBE": 4.12}, "log₁₀ D₀ at 400 °C, with D₀ in m²/s": {"r²SCAN": -5.7, "r²SCAN+rVV10": -5.7, "PBEsol": -5.7, "RPBE": -5.7}}, "log₁₀ of the permeability in the fastest direction, in atoms m⁻¹ s⁻¹": {"under O₂": {"100 °C": {"r²SCAN": 52.7, "r²SCAN+rVV10": 54.2, "PBEsol": 52.9, "RPBE": 45.3}, "400 °C": {"r²SCAN": 37.2, "r²SCAN+rVV10": 38.0, "PBEsol": 37.2, "RPBE": 33.0}, "800 °C": {"r²SCAN": 30.1, "r²SCAN+rVV10": 30.6, "PBEsol": 30.1, "RPBE": 27.5}}, "under H₂O and H₂": {"100 °C": {"r²SCAN": 24.4, "r²SCAN+rVV10": 25.9, "PBEsol": 22.6, "RPBE": 18.5}, "400 °C": {"r²SCAN": 22.7, "r²SCAN+rVV10": 23.5, "PBEsol": 21.6, "RPBE": 19.4}, "800 °C": {"r²SCAN": 22.0, "r²SCAN+rVV10": 22.5, "PBEsol": 21.3, "RPBE": 19.9}}}}, "the lowest form, in r²SCAN": {"form": "The guest lies 1.76 Å from the nearest site, which is one of Al.", "guest's nearest atoms' distances, Å": {"Al": [1.93, 1.93, 1.93], "Ti": [2.17, 2.17]}, "guest's Bader charge, e": -1.79, "guest's Bader volume, Å³": 12.5, "quanta of the guest's vibrations, meV": [44, 54, 54], "relaxation volume, Å³": -0.8, "strain energy of the fixed cell, eV": 0.0, "atoms around the guest (x y z from it, Å)": "Al -1.67 -0.96 0.00; Al 1.67 -0.96 0.00; Al 0.00 1.93 0.00; Ti 0.00 0.00 2.17; Ti 0.00 0.00 -2.17; Al 0.00 -3.53 0.00; Al -3.06 1.77 0.00; Al 3.06 1.77 0.00"}, "the highest saddle for travel within the (0 0 1) plane, in r²SCAN": {"on a hop in which": "the guest moves 1.81 Å", "form": "The guest lies 1.59 Å from the nearest site, which is one of Al.", "guest's nearest atoms' distances, Å": {"Al": [1.8], "Ti": [1.98, 1.98]}, "guest's Bader charge, e": -1.58, "guest's Bader volume, Å³": 12.0, "quanta of the guest's vibrations across the path, meV": [49, 69], "relaxation volume, Å³": 2.8, "strain energy of the fixed cell, eV": 0.0, "atoms around the guest (x y z from it, Å)": "Al 0.00 -1.27 -1.28; Ti 1.53 -0.26 1.23; Ti -1.53 -0.26 1.23; Al 1.66 1.60 -1.14; Al -1.66 1.60 -1.14; C 0.00 0.61 2.49; Ti 0.00 2.31 1.17; Ti 0.00 -2.97 1.21; C -1.52 -2.04 2.34; C 1.52 -2.04 2.34; Al -3.10 -1.14 -1.11; Al 3.10 -1.14 -1.11"}, "the highest saddle for travel in all three dimensions, in r²SCAN": {"on a hop in which": "an atom of C moves 2.31 Å", "form": "The guest lies 1.43 Å from the nearest site, which is one of Al. Site with no atom of its own within 0.7 Å: C (2.6 Å from the guest). An atom of C (3.9 Å from the guest) lies off the sites, or shares one.", "guest's nearest atoms' distances, Å": {"Al": [1.74], "Ti": [1.95, 1.95, 2.07]}, "guest's Bader charge, e": -1.54, "guest's Bader volume, Å³": 11.6, "quanta of the guest's vibrations, meV": [43, 67, 81], "relaxation volume, Å³": 8.2, "strain energy of the fixed cell, eV": 0.02, "atoms around the guest (x y z from it, Å)": "Al 0.19 -0.11 -1.73; Ti -1.39 -1.09 0.82; Ti 0.25 1.75 0.82; Ti 1.63 -0.94 0.87; C 0.13 -1.86 2.05; C 1.68 0.81 2.05; Al -2.99 -0.11 -1.45; Al -1.40 2.65 -1.45; Ti 0.31 -0.18 3.33; Al -1.43 -2.78 -1.45; Al 1.70 2.63 -1.45"}, "path": {"about": "These hops can be repeated without end, with any steps between forms that differ by under 0.35 Å, which are taken to have no barrier and aren't listed. Energies here are r²SCAN's with the quicker settings, which can be 0.1 eV or more off, over form A, which is the lowest. A form with no energy wasn't fully relaxed in DFT, and its shape may be a learned potential's. A is in none of these hops, so the barrier includes their forms' height over it, and reaching them from A may cost more.", "forms": {"A": {"energy, eV": 0.0, "form": "The guest lies 1.76 Å from the nearest site, which is one of Al.", "guest's nearest atoms' distances, Å": {"Al": [1.93, 1.93, 1.93], "Ti": [2.17, 2.17]}}, "B": {"energy, eV": null, "form": "The guest lies 1.33 Å from the nearest site, which is one of Al.", "guest's nearest atoms' distances, Å": {"Al": [1.72], "Ti": [2.0, 2.0, 2.0]}}, "C": {"energy, eV": null, "form": "The guest lies 1.98 Å from the nearest site, which is one of Al.", "guest's nearest atoms' distances, Å": {"Al": [2.05, 2.05, 2.05], "Ti": [2.21, 2.21, 2.21], "C": [2.65]}}}, "hops": [{"from": "B", "to": "C", "in which": "the guest moves 1.81 Å", "top, eV": 1.47}, {"from": "C", "to": "B", "in which": "the guest moves 1.81 Å", "top, eV": 1.47}]}, "notes_on_the_results": {"doubts": ["At a limiting saddle it's mostly the host's atoms that move, so its prefactor assumes a quantum of 20 meV for them."]}, "run_times": ["a perfect crystal, relaxed in r²SCAN in VASP, 5 runs (1 to 8 atoms): 50 to 968 s each on 32 vCPUs (AMD EPYC).", "a perfect crystal, relaxed in PBEsol in VASP, 4 runs (1 to 8 atoms): 27 to 442 s each on 32 vCPUs (AMD EPYC).", "a perfect crystal, relaxed in RPBE in VASP, 4 runs (1 to 8 atoms): 27 to 431 s each on 32 vCPUs (AMD EPYC, Intel Xeon).", "a perfect crystal, relaxed in r²SCAN+rVV10 in VASP, 4 runs (1 to 8 atoms): 52 to 837 s each on 32 vCPUs (AMD EPYC).", "a reference gas, relaxed in r²SCAN in VASP, with its vibrations, 3 runs (2 to 3 atoms): 197 to 478 s each on 16 vCPUs (AMD EPYC).", "a reference gas, relaxed in PBEsol in VASP, with its vibrations, 3 runs (2 to 3 atoms): 195 to 297 s each on 16 vCPUs (AMD EPYC, Intel Xeon).", "a reference gas, relaxed in RPBE in VASP, with its vibrations, 3 runs (2 to 3 atoms): 90 to 297 s each on 16 vCPUs (AMD EPYC, Intel Xeon).", "a reference gas, relaxed in r²SCAN+rVV10 in VASP, with its vibrations, 3 runs (2 to 3 atoms): 550 to 1,077 s each on 16 vCPUs (AMD EPYC).", "single points in r²SCAN and r²SCAN+rVV10 in VASP, with Bader charges by critic2, and r²SCAN's levels on the fine mesh, 5 runs (128 to 129 atoms): 3,060 to 7,160 s each on 32 vCPUs (AMD EPYC, Intel Xeon).", "a PBEsol single point in VASP, on the coarse mesh, 5 runs (128 to 129 atoms): 677 to 966 s each on 16 vCPUs (AMD EPYC).", "a RPBE single point in VASP, on the coarse mesh, 5 runs (128 to 129 atoms): 932 to 1,408 s each on 16 vCPUs (AMD EPYC, Intel Xeon).", "a search for forms and paths with the learned potential PET-OMat-S 1.0, which only proposes structures (129 atoms): 1,712 s on 8 vCPUs (AMD EPYC).", "a search for forms and paths with the learned potential PET-MAD-S 1.6, which only proposes structures (129 atoms): 1,897 s on 8 vCPUs (AMD EPYC).", "the choice of the next runs, with any further paths from the learned potential PET-OMat-S 1.0, 4 runs: 4 to 5 s each on 4 vCPUs (AMD EPYC).", "a r²SCAN single point in VASP, to screen a proposed structure, 41 runs (129 atoms): 536 to 1,830 s each on 16 vCPUs (AMD EPYC, Intel Xeon).", "a r²SCAN relaxation in VASP, with the guest's force constants (129 atoms): 2,114 s on 32 vCPUs (AMD EPYC).", "a r²SCAN search for a saddle in VASP, with the guest's force constants and a descent to its ends, 3 runs (129 atoms): 4,066 to 8,231 s each on 32 vCPUs (AMD EPYC, Intel Xeon).", "PBEsol single points in VASP, with and without spin, 2 runs (129 atoms): 1,728 to 1,904 s each on 16 vCPUs (AMD EPYC)."]}